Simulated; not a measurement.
{"formula": "Na4HgTl3", "space_group": "P-4m2", "property": "electric field gradients and quadrupole couplings", "method": {"name": "r²SCAN", "program": "dft", "known_error": "These runs use's own PAW data, which differ from the ground state's."}, "notes": ["The gradients are for atoms at rest. Vzz is the tensor's principal value of largest size. A coupling is the size of eQVzz/h, for the isotope's tabulated quadrupole moment Q (Stone, IAEA, INDC(NDS)-0833, 2021). A site's number counts its element's sites in the structure's order.", "Spin–orbit coupling is left out, which can move the gradients at and beside Hg and Tl. In our tests it moved some heavy elements' by next to nothing, and Bi's in Bi₂Se₃ by over half."], "caution": "Some of these results are doubtful; see the notes after them.", "values": {"sites": {"Na1": {"Vzz_1e21_V_per_m2": 0.06, "asymmetry": 0.0, "isotope": "23Na", "quadrupole_coupling_size_MHz": 0.153, "highest_NQR_line_MHz": 0.077}, "Na2": {"Vzz_1e21_V_per_m2": 0.02}, "Na3": {"Vzz_1e21_V_per_m2": -0.2, "asymmetry": 0.47, "isotope": "23Na", "quadrupole_coupling_size_MHz": 0.5, "highest_NQR_line_MHz": 0.259}, "Hg": {"Vzz_1e21_V_per_m2": -3.47, "asymmetry": 0.0, "Vzz_axis": "along c", "isotope": "201Hg", "quadrupole_coupling_size_MHz": 32.5, "highest_NQR_line_MHz": 16.3}, "Tl1": {"Vzz_1e21_V_per_m2": 4.51, "asymmetry": 0.0}, "Tl2": {"Vzz_1e21_V_per_m2": -2.44, "asymmetry": 0.66}}}, "structure": {"cell": {"a": 5.209, "c": 7.513}, "sites": [["Na", "1a", 0, 0, 0], ["Na", "1c", 0.5, 0.5, 0.5], ["Na", "2g", 0, 0.5, 0.2416], ["Hg", "1b", 0.5, 0.5, 0], ["Tl", "1d", 0, 0, 0.5], ["Tl", "2g", 0, 0.5, 0.7538]], "relaxed_in": "r²SCAN", "starting_structure": "a calculated one from the Open Quantum Materials Database"}, "ground_state": {"method": "r²SCAN", "program": "dft", "energy_above_hull_meV_per_atom": 0, "magnetic_order": "none"}, "notes_on_the_results": {"notes": ["At Hg, a coarser mesh of k-points changes the gradient by 5%.", "At Na1, Na2, Na3, Tl1 and Tl2, a coarser mesh of k-points may change the gradient by up to a quarter, or by 0.04 × 10²¹ V/m² where it is small.", "We haven't compared a gradient at Hg, Tl1 and Tl2 with measurement, so the known error doesn't cover it.", "At Na2 the asymmetry comes out as 0.00, and 23Na's coupling and highest NQR line as 0.041 and 0.02 MHz. Only Vzz is given as a value, and it shows only that the gradient is near zero, since in a metal so small a one may be mostly the k-mesh's noise.", "The remaining notes are on the crystal's structure and ground state.", "Spin–orbit coupling takes the ground state's density of states at the Fermi level from 0.23 to 0.28 per eV per atom."]}, "run_times": {"this_property": ["r²SCAN single point with electric field gradients (8 atoms, 1,936 k-points): 2.6 min on 4 vCPUs (Intel Xeon).", "r²SCAN single point with electric field gradients on a coarser k-mesh as a check (8 atoms, 864 k-points): 21 s on 4 vCPUs (Intel Xeon).", "Together these used 12 vCPU-minutes."]}}